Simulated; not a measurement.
{"property": "how strain changes a point defect's energies", "host": "bcc W", "formula": "W", "defect": "Y on a site of W", "symbol": "Y_W", "method": "Plane-wave PAW DFT, in a supercell of 128 sites with 6×6×6 k-points, Methfessel–Paxton smearing of 0.2 eV and the defect's own symmetry, at 0 K and without vibrations, dispersion or spin–orbit coupling. It started on that site and was rattled and relaxed, and no other site was searched. PBEsol relaxed the atoms to 0.005 eV/Å without strain, and to 0.01 at each strain of the series. r²SCAN and RPBE each moved the atoms again, without strain. Each method has its own lattice and elastic constants, and its cutoff's middle is 390 eV in PBEsol, 450 eV in r²SCAN and 390 eV in RPBE. Each relaxed cell was searched for lower electronic states of that symmetry. A strained one starts from the unstrained structure and magnetic order, so another form may come lower under strain. Dipoles come from the stress less the perfect supercell's, averaged over the defect's own symmetry.", "known_error": "On about 4×4×4 k-points the main method (PBEsol, or RPBE in Fe, Co and Ni) missed 63 measured volumes of solutes and vacancies in elemental metals by just over 25% of their mean size on average, with every clear sign right, which narrowly fails a mark that was set beforehand. It was worst in iron and for both vacancies that were checked, whose contractions came out about twice the measured ones. No compound was checked. The series' departures from straight lines depend on the k-mesh, and are unsure.", "definitions": "Strain and stress are positive in tension. The conventional cell's a lies along x and its b in the plane of x and y, and tensors are listed as xx, yy, zz, yz, xz and xy. The elastic dipole is minus the formation energy's slope in the strain, with the atoms' chemical potentials fixed. The relaxation volume is that energy's slope in the pressure, where 1 Å³ is 6.24 meV/GPa. It's the crystal's change of volume at a fixed number of sites. An atom's listed neighbours are only its nearest, and may leave out bonds that are over about a tenth longer. Under biaxial strain the crystal is a film on the named plane with a free face, and under uniaxial stress a bar along the named direction with free sides, both by linear elasticity.", "notes": [], "host_crystal": {"space_group": "Im-3m", "a_b_c_Å": {"PBEsol": [3.154, 3.154, 3.154], "r²SCAN": [3.169, 3.169, 3.169], "RPBE": [3.197, 3.197, 3.197]}, "volume_per_atom_Å3": {"PBEsol": 15.69, "r²SCAN": 15.91, "RPBE": 16.34}, "bulk_modulus_GPa": {"PBEsol": 322, "r²SCAN": 319, "RPBE": 293}, "elastic_constants_in_PBEsol_GPa": {"C11": 549, "C12": 209, "C44": 149}}, "structure_in_PBEsol": {"point_group_within_0.04_Å": "m-3m", "in_words": "One Y has 8 W at 2.79 Å, and lies on a site of W, which in the perfect crystal has 8 neighbours at a mean 2.73 Å.", "nearest_atoms_Å": ["Y 0.00 0.00 0.00", "W 1.61 1.61 -1.61", "W -1.61 -1.61 1.61", "W -1.61 -1.61 -1.61", "W -1.61 1.61 -1.61", "W 1.61 1.61 1.61", "W 1.61 -1.61 -1.61", "W 1.61 -1.61 1.61", "W -1.61 1.61 1.61"]}, "Bader_charges_and_volumes_in_PBEsol": "Y +1.10 e and 12.5 Å³", "elastic_dipole_eV": {"PBEsol": [12.6, 12.6, 12.6, 0.0, 0.0, 0.0], "r²SCAN": [13.6, 13.6, 13.6, 0.0, 0.0, 0.0], "RPBE": [13.2, 13.2, 13.2, 0.0, 0.0, 0.0]}, "relaxation_volume_Å3": {"PBEsol": 6.2, "r²SCAN": 6.9, "RPBE": 7.2}, "slopes_of_the_formation_energy": {"meV_per_%_of_biaxial_strain": {"(1 1 0)": {"PBEsol": -147, "r²SCAN": -163, "RPBE": -156}}, "meV_per_%_of_strain_under_uniaxial_stress": {"[1 0 0]": {"PBEsol": -56, "r²SCAN": -64, "RPBE": -59}}}, "agreement_of_the_methods": "Each of the defect's volumes and slopes has 3 methods. Of the 3 that aren't close to zero, they agree on every sign, and their range is a median 12% of the largest size.", "series_in_PBEsol": {"hydrostatic_pressure": {"volume_change_%": [-1.5, 0.0, 1.5], "pressure_GPa": [5.0, 0.0, -4.67], "defect": {"change_in_formation_energy_meV": [186, 0, -191], "mean_distance_from_Y_to_its_8_nearest_W_Å": [2.777, 2.795, 2.813]}}, "biaxial_strain_on_(1 1 0)": {"strain_%": [-2.0, -1.0, 0.0, 1.0, 2.0], "stress_GPa": [-12.59, -5.97, 0.0, 5.35, 10.14], "volume_change_per_unit_strain": 1.17, "defect": {"change_in_formation_energy_meV": [270, 139, 0, -155, -320], "mean_distance_from_Y_to_its_8_nearest_W_Å": [2.767, 2.781, 2.795, 2.81, 2.825]}}, "uniaxial_stress_along_[1 0 0]": {"strain_%": [-1.0, 0.0, 1.0], "stress_GPa": [-4.45, 0.0, 4.21], "volume_change_per_unit_strain": 0.45, "defect": {"change_in_formation_energy_meV": [53, 0, -59], "mean_distance_from_Y_to_its_8_nearest_W_Å": [2.79, 2.795, 2.801]}}}, "run_times": ["PBEsol relaxation, in the DFT code (128 atoms): 53 s on 32 vCPUs (AMD EPYC).", "PBEsol relaxation and search for lower states of the perfect supercell, in the DFT code (128 atoms): 66 s on 32 vCPUs (AMD EPYC).", "PBEsol relaxation and search for lower states, in the DFT code (128 atoms): 312 s on 32 vCPUs (AMD EPYC).", "PBEsol relaxations and searches for lower states under strain of the perfect supercell, in the DFT code, 3 runs (128 atoms): 230 to 774 s each on 32 vCPUs (AMD EPYC).", "PBEsol relaxations and searches for lower states under strain, in the DFT code, 3 runs (128 atoms): 1,125 to 2,702 s each on 32 vCPUs (AMD EPYC 9755, Intel Xeon).", "r²SCAN relaxation and search for lower states of the perfect supercell, in the DFT code (128 atoms): 96 s on 32 vCPUs (AMD EPYC).", "r²SCAN relaxation and search for lower states, in the DFT code (128 atoms): 1,058 s on 32 vCPUs (Intel Xeon).", "RPBE relaxation and search for lower states of the perfect supercell, in the DFT code (128 atoms): 68 s on 32 vCPUs (AMD EPYC).", "RPBE relaxation and search for lower states, in the DFT code (128 atoms): 254 s on 32 vCPUs (AMD EPYC)."]}